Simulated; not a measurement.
{"formula": "Bi2MnScO6", "space_group": "C2/c", "property": "magnetic ordering temperature, exchange couplings and magnons", "method": {"name": "r²SCAN+U (U = 1.7 eV on Mn) fit to collinear orders' energies, with a classical Monte Carlo", "program": "The DFT code and UppASD 6.0.2", "known_error": "On oxides and fluorides with a U it was mostly too low, and came within a quarter of the measured ordering temperature for 7 of 9 in our first test but only 1 of 11 in a second, where it gave 0.1 to 2 times the measured one, and it was far too high for a ferromagnetic iodide."}, "notes": ["These values belong to the calculated collinear order, which may well not be the real one, and another order would have others.", "The couplings are from the energies of collinear orders, with the relaxed crystal held. 14 runs were made, in cells of up to 40 atoms. The k-meshes have 16 to 32 points.", "The model leaves out anisotropy, which can hold a collinear order against a small gain.", "The Curie–Weiss temperature is much rougher than an ordering temperature, and can have the wrong sign where couplings compete.", "A coupling's neighbours are the number of such pairs that an atom of its first site has, on average.", "With the same couplings, quantum spins S would have mean-field and Curie–Weiss temperatures (S + 1)/S times as large as these classical ones.", "With a U the couplings and magnons may still be too strong. Classical spins order too low, which can hide that in the temperature.", "The values leave out spin–orbit coupling.", "The remaining notes are on the crystal's structure and ground state.", "In our tests on oxides, the gap in r²SCAN with a U missed measured ones by 0.5 eV on average, and was about as often too wide as too narrow.", "r²SCAN+U can choose the wrong magnetic order, or give one to a crystal that really has none."], "caution": "Some of these results are doubtful; see the notes after them.", "structure": {"cell": {"a": 9.613, "b": 5.8, "c": 9.829, "beta": 107.38}, "sites": [["Bi", "8f", 0.1349, 0.213, 0.6241], ["Mn", "4c", 0.25, 0.25, 0], ["Sc", "4e", 0, 0.2213, 0.25], ["O", "8f", 0.094, 0.1651, 0.0846], ["O", "8f", 0.1516, 0.065, 0.8379], ["O", "8f", 0.1565, 0.4241, 0.3792]], "relaxed_in": "r²SCAN+U (U = 1.7 eV on Mn)", "starting_structure": "a calculated one from the Materials Project"}, "values": {"neel_temperature_K": null, "mean_field_temperature_K": null, "curie_weiss_temperature_K": 5.2, "model_keeps_the_order": false, "magnon_bandwidth_meV": null, "mean_spins_with_what_they_induce_μB": {"Mn": 4.0}, "chief_couplings": [{"pair": "Mn–Mn", "distance_Å": 5.61, "neighbours": 2, "spins": "half opposed", "J_meV": -0.13}, {"pair": "Mn–Mn", "distance_Å": 5.71, "neighbours": 4, "spins": "half opposed", "J_meV": 0.31}, {"pair": "Mn–Mn", "distance_Å": 5.76, "neighbours": 2, "spins": "opposed", "J_meV": 0.19}, {"pair": "Mn–Mn", "distance_Å": 5.8, "neighbours": 2, "spins": "opposed", "J_meV": -0.63}, {"pair": "Mn–Mn", "distance_Å": 7.83, "neighbours": 2, "spins": "parallel", "J_meV": 0.62}]}, "ground_state": {"method": "r²SCAN+U", "program": "dft", "energy_above_hull_meV_per_atom": 33, "magnetic_order": "antiferromagnetic", "kind_of_order_is_decided_in_this_method": false}, "notes_on_the_results": {"notes": ["They are fitted to E = −Σ J e·e over pairs of unit vectors, so a positive J favours parallel spins. There are 6 couplings, out to 7.8 Å, which take in those of longer bonds. Of the couplings, 1 is too small to tell from none, and taken as none. The fit misses the energies by 0.04 meV per spin, where those energies span 3.2 meV per spin. So large a misfit could hide weak couplings that matter, so the results are rough.", "All of one atom's couplings add up to: Mn +2.11 meV. In such a sum each counts as positive where it favours this order. In the model, parallel spins lie 0.38 meV per spin above this order, with the structure held.", "Cooled in UppASD, the model ends in a spiral or canted state, 0.43 meV per spin below this order. That gain is 28.9% of the cooled state's energy. In that state the Mn–Mn pairs at 5.71 Å that are opposed in this order have a mean cosine of +0.24, and the Mn–Mn pairs at 5.76 Å that are opposed in this order have a mean cosine of +1.00.", "In a classical Monte Carlo (UppASD) the cooled state orders at 7.5 K, against 11 K in mean field. Since that state isn't the collinear order that was calculated, neither of its temperatures is given as a value.", "The remaining notes are on the crystal's structure and ground state.", "The magnetic order is undecided, since the lowest states are too close to rank with confidence.", "The gap depends on the order: in r²SCAN+U and on the same k-points, another state, with a net moment of 4.0 μB per formula unit, has a gap that is 0.12 eV narrower."]}, "run_times": {"this_property": ["r²SCAN+U single point, 13 runs (spin-polarised): from 9 s (20 atoms, 32 k-points) to 25 s (40 atoms, 16 k-points) on 16 vCPUs (AMD EPYC), summing to 3.9 min.", "r²SCAN+U single point (20 atoms, 32 k-points, spin-polarised): 18 s on 4 vCPUs (AMD EPYC).", "UppASD, classical Heisenberg Monte Carlo temperature scan with the model's ground state (4 spins and 24 couplings per cell, supercells of some thousands of spins): 30 s on 16 vCPUs (Intel Xeon).", "Together these used 71 vCPU-minutes."]}}